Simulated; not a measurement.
{"step": "AlCl3* → AlCl2* + Cl*", "covered_by": "N(CH3)2*, 6 in the cell, or 4.4 a nm²", "face": "γ-TiAl(110)", "about": "Part of a network of reactions for the thermal atomic layer deposition of TiAl on itself. The slab was cut from the crystal at rev-vdW-DF2's lattice (a = 2.808, c = 4.064 Å), and is 8.4 Å thick, with its lowest 57% of atoms held and Al outermost. Its indices are those of the usual four-atom cell, whose a is √2 times that one. In rev-vdW-DF2 it had the lowest surface energy, by only 1 to 3%, of 8 endings of 5 low-index faces that aren't polar, each in its smallest cell, at chemical potentials midway between those of the film's equilibria with its two neighbouring solids. In rev-vdW-DF2's tests of this slab with Cl, CO and an adatom, a finer k-mesh than the energies' moved an energy of adsorption by up to 0.02 eV (1.3%), a wider cell (where the site was the same) by 0.02 eV (1.4%), and more held layers by 0.09 eV (6.0%), where the percentages are of those energies' mean size. The film is taken to be this form of the crystal, though it may grow in another, or be amorphous. The clean slab has no moment in rev-vdW-DF2, but r²SCAN+rVV10 has a magnetic state that is 5 meV an atom lower, which isn't used.", "method": "Plane-wave PAW DFT in our DFT code. rev-vdW-DF2 made the structures and vibrations, from starts that learned potentials proposed, and r²SCAN+rVV10, optB88-vdW and RPBE are single points on those structures. optB88-vdW is close kin to rev-vdW-DF2, so their agreement shows little. RPBE has no dispersion, so it binds large fragments too weakly, to the slab and to each other. A star marks what is adsorbed. Energies are electronic, with no zero-point energy unless they say so. PET-MAD ran with D3 dispersion. The slab is Al48Ti36, with its lowest 48 atoms held, in a cell of 1.37 nm² by 27.5 Å, with a dipole correction. Its k-mesh is 2×2 shifted for structures and 3×3 for energies, which are extrapolated from a Gaussian smearing of 0.2 eV. Each energy had a search for lower electronic states. rev-vdW-DF2's also tested for a magnet, and the other methods have spin only where it found one. In a bond or a structure the slab's atoms are marked (s) and the layer's (l), and z is from the slab's highest atom under the layer alone. Atoms count as bonded within 1.22 times the sum of their covalent radii plus 0.1 Å, and hollows of different stacking aren't told apart. Wavenumbers are with the slab held still, so by the reduced mass the stretch of a bond to one of its atoms is too low, by up to about half where that atom is much the lighter. The layer is held still too, so the stretch of a heavy atom's bond to one of its light atoms can be several times too low. The layer's copies are spectators, and whatever the equation names is added to them. Every structure has that same count, which stay whole on the slab but are arranged anew, and its energy is taken against the layer alone, as its own search arranged it, which needn't be the lowest way. What is added can squeeze the spectators into the rest of a small cell, which can cost more than on a wide face at this coverage. Only a metal atom that is added, bare or in a complex, may bond to spectators, and not if one of its ligands is their like. Any other bond to one counts as another species, and so as another step. Whether such a layer would form, or last at a process's temperature, isn't tested here. Each reactant and product is at its lowest found, in a cell of its own with the whole layer. But AlCl3* was sought by landing the free molecule, so a lower form may lie behind a barrier. A path may pass through such a form, and the values still count from the given one.", "the_layer_alone_in_rev-vdW-DF2": {"copies_by_their_bonds": {"N to 2 Al": 4, "N to 1 Al": 2}}, "search": "The learned potential PET-MAD began 18 scans and 40 guesses with the bonds half made, tried tops in 96 further arrangements of the spectators, and refined the lowest. DFT tried 2 of its lowest paths, and a lower one may exist. Moves between sites, of the spectators too, are taken to be faster than the step.", "known_errors": ["Against 15 barriers of small molecules on Ru, Rh, Ir and NiAl, derived from measurements (three are those of functionals that match molecular beams, one of them RPBE), the mean absolute error was 0.41 eV (46% of the mean size) in rev-vdW-DF2, 0.50 (55%) in r²SCAN+rVV10, 0.35 (39%) in optB88-vdW and 0.16 (18%) in RPBE. On average rev-vdW-DF2 put the 7 from the gas 0.56 eV (77%) too low, the 5 splittings on the surface 0.29 eV (31%) too low and the 3 recombinations 0.28 eV (22%) too high. In rev-vdW-DF2, 29 differences between them of over 0.2 eV (0.87 on average) were 58% off, and 86% had the right sign. So rev-vdW-DF2 missed our pass mark (0.2 eV and 25%, with differences under 50% off and 85% right in sign). RPBE met it. Trends between faces are barely tested. No measured case had a halogen, a precursor or a large ligand, or was on Mo or a silicide.", "In all 26 whole reactions that were checked against tabulated enthalpies (of metal halides, carbonyls and RuO₄), all four methods put the way from the gaseous precursor to the film too far uphill, by a mean 1.6 to 1.9 eV a molecule (47% to 57% of the mean size). Their spread doesn't show this error, and how it's shared among the steps is unknown.", "That check is of clean faces. Among spectators only two values were checked, water's binding among O on Ru and CO's barrier to burning among O on Rh (with 0.44 of a layer, against the measured 0.5), and the mean absolute error was 0.18 eV (20% of the mean size) in rev-vdW-DF2, 0.33 (37%) in r²SCAN+rVV10, 0.18 (21%) in optB88-vdW and 0.27 (30%) in RPBE. These are too few for a pass.", "A lower arrangement may exist. A fragment that is no step's reactant has seldom had such a start.", "Of 161 random states and tops on covered faces, a search twice as long from another seed found one lower by over 0.1 eV for 29 (18%), by 1.12 eV at most, and only a higher one for 25. It found one for 1 of the 2 that had none.", "In 14 random cases with no spin in the narrower cells, VASP's r²SCAN+rVV10 gave the saddles' heights over their two ends within 0.008 eV of this program's on average (1.0% of their mean size), and 0.04 eV at worst."], "outcome": "The top is a saddle that was converged on DFT's forces, with a negative curvature along its mode. DFT relaxations from its two sides gave the structures before and after it. Those could stop at 0.05 eV/Å, so either may be a shelf and no true minimum.", "top_above_the_reactants_eV": {"covered": {"rev-vdW-DF2": 0.33, "r²SCAN+rVV10": 0.26, "optB88-vdW": 0.44, "RPBE": 0.6, "range": "0.34 eV, 83% of their mean size (0.18 eV without RPBE)"}, "clean": {"rev-vdW-DF2": 0.22, "r²SCAN+rVV10": 0.28, "optB88-vdW": 0.23, "RPBE": 0.25}}, "top_above_the_free_molecule_eV": {"covered": {"rev-vdW-DF2": -0.64, "r²SCAN+rVV10": -0.84, "optB88-vdW": -0.73, "RPBE": 1.12, "range": "1.96 eV, 235% of their mean size (0.20 eV without RPBE)", "signs": "differ, but only by RPBE's"}, "clean": {"rev-vdW-DF2": -1.78, "r²SCAN+rVV10": -1.85, "optB88-vdW": -1.76, "RPBE": -0.97}}, "rise_of_the_top_from_the_clean_face_eV": {"rev-vdW-DF2": 1.15, "r²SCAN+rVV10": 1.0, "optB88-vdW": 1.04, "RPBE": 2.1, "range": "1.10 eV, 83% of their mean size (0.15 eV without RPBE)", "signs": "agree"}, "rates": {"about": "By transition-state theory, at kT/h over the highest in free energy of the top and the two sides, with no tunnelling, diffusion or count of equivalent paths. Where two fragments meet, a constant is per site, and is to be multiplied by both coverages. The adsorbate's atoms vibrate harmonically on a rigid slab, with imaginary modes and those under 50 cm⁻¹ raised to that, which understates the entropy of what is loosely bound. They leave out the layer's own vibrations and the entropy of its arrangements. The products apart have no energy here, so no rise to them is counted.", "°C": [200, 300, 400], "forward": {"rev-vdW-DF2_zero_point_change_to_the_top_eV": -0.02, "rev-vdW-DF2_prefactor_over_the_top_at_300_°C_per_s": "9.9e+11", "log10_rate_constant_per_s": {"rev-vdW-DF2": [8.7, 9.3, 9.7], "r²SCAN+rVV10": [9.4, 9.8, 10.2], "optB88-vdW": [7.5, 8.3, 8.9], "RPBE": [5.8, 6.9, 7.7], "range": [3.6, 2.9, 2.5], "range_without_RPBE": [1.9, 1.5, 1.3]}}, "from_the_gas": {"about": "Of an ideal gas that is trapped at every collision, and then either leaves or takes this step, on 15 sites a nm². It assumes a free way to where the path begins, which may be a ready hole in the layer, so the real chance may be orders of magnitude lower.", "collisions_per_site_and_s_at_10_Pa": [7000.0, 6400.0, 5900.0], "log10_chance_per_collision_if_the_way_in_is_free": {"rev-vdW-DF2": [-0.1, -0.4, -0.9], "r²SCAN+rVV10": [0.0, 0.0, -0.1], "optB88-vdW": [0.0, -0.1, -0.4], "RPBE": [-17.9, -15.6, -14.0], "range": [17.9, 15.6, 13.9], "range_without_RPBE": [0.1, 0.4, 0.8]}}}, "in_rev-vdW-DF2": {"apart": {"AlCl3*": "Cl to 1 Al; Al to a spectator's N"}, "along_the_path": {"before": {"eV_against_the_top_on_the_structures_mesh": -0.32, "parting_Al1–Cl3_Å": 2.18, "bonded": "Cl to 1 Al; Al to a spectator's N"}, "top": {"eV_against_the_top_on_the_structures_mesh": 0.0, "parting_Al1–Cl3_Å": 2.5, "bonded": "Al to 1 Al; Cl to 1 Al (×2); Al to a spectator's N"}, "after": {"eV_against_the_top_on_the_structures_mesh": -0.46, "parting_Al1–Cl3_Å": 3.87, "bonded": "Al to 3 Al and 1 Ti; Cl to 1 Al; Cl to 2 Al; Al to a spectator's N"}}, "at_the_top": {"bonds_to_the_slab_Å": {"Al1–Al(s)": [3.06], "Cl2–Al(s)": [2.5], "Cl3–Al(s)": [2.31]}, "own_bonds_Å": {"Al1–Cl2": 2.26, "Al1–Cl3": 2.5, "Al1–Cl4": 2.21}, "bader_charge_e": -0.54, "bader_charges_e": {"Al1": 1.99, "Cl2": -0.87, "Cl3": -0.87, "Cl4": -0.8}, "work_function_eV": {"the_layer_alone": 3.45, "with_it": 4.2}, "wavenumbers_cm-1": "19 78 117 128 150 163 173 193 246 311 352 394", "to_the_nearest_spectators_Å": ["Al1–N(l) 1.99", "Cl2–H(l) 2.63", "Al1–H(l) 2.80"], "structure_Å": "Al1 0.00 0.00 2.05; Cl2 -1.61 -1.59 2.19; Cl3 -1.64 1.88 2.09; Cl4 0.13 0.47 4.21; Al(s) -1.60 -1.19 -0.27; Al(s) -1.63 1.73 -0.22; N(l) 1.67 -1.08 1.97; H(l) -3.46 0.08 1.33; H(l) 1.37 2.34 2.75"}}, "notes": ["AlCl3* is bound differently on the clean face (Al to 4 Al and 1 Ti; Cl to 1 Al (×2)), so the two faces' values are of unlike states.", "The two faces' tops are bound in unlike ways, so their difference includes a change of path.", "In RPBE the reactant lies above the free molecule at this structure, so barriers and rates from that state mean little there."], "doubts": ["The barrier to getting through the layer from the gas has no estimate here, and may be what limits this step.", "Some of these results are doubtful; see the notes after them."], "notes_on_the_results": {"doubts": ["AlCl3*, with the layer, moves an atom of the slab by about 1.01 Å, so it doesn't simply lie on the face as that was cut.", "On a rigid slab the saddle has no imaginary mode, so its lowest one is left out of the rates."]}, "run_times": ["a search for a fragment's layers with the learned potential PET-MAD (192 atoms): 5,707 s on 16 vCPUs (AMD EPYC).", "anneals by molecular dynamics, and relaxations with a learned potential, and not DFT (138 atoms): 104 s on one shared H100.", "relaxations with a learned potential, and not DFT (138 atoms): 2 s on one shared H100.", "rev-vdW-DF2 relaxation of a slab in our DFT code, 5 runs (138 atoms): 102 to 264 s each on 16 vCPUs (AMD EPYC).", "rev-vdW-DF2 single point on a slab in our DFT code, with a search for lower electronic states, 3 runs (138 to 142 atoms): 43 to 590 s each on 16 vCPUs (AMD EPYC, Intel Xeon).", "a search for a fragment's poses with the learned potential PET-MAD (88 atoms): 583 s on 16 vCPUs (AMD EPYC).", "a search for a step's saddles with the learned potential PET-MAD, 2 runs (88 to 142 atoms): 718 to 2,758 s each on 16 vCPUs (Intel Xeon).", "a search for a fragment's poses among spectators with the learned potential PET-MAD (142 atoms): 2,294 s on 16 vCPUs (Intel Xeon).", "rev-vdW-DF2 search for a saddle and its ends in our DFT code, with the learned potential PET-MAD choosing the steps (142 atoms): 3,640 s on 16 vCPUs (Intel Xeon).", "r²SCAN+rVV10 single point on a slab in our DFT code, with a search for lower electronic states, 2 runs (138 to 142 atoms): 184 to 307 s each on 16 vCPUs (AMD EPYC).", "optB88-vdW single point on a slab in our DFT code, with a search for lower electronic states, 2 runs (138 to 142 atoms): 78 to 247 s each on 16 vCPUs (AMD EPYC, Intel Xeon).", "RPBE single point on a slab in our DFT code, with a search for lower electronic states, 2 runs (138 to 142 atoms): 58 to 61 s each on 16 vCPUs (AMD EPYC).", "rev-vdW-DF2 force constants of an adsorbate by finite differences in our DFT code (142 atoms): 1,327 s on 16 vCPUs (Intel Xeon)."]}